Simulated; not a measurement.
{"formula": "MoSeS", "space_group": "P-3m1", "property": "phonon spectrum", "method": {"name": "harmonic phonons by finite displacements in r²SCAN+rVV10", "program": "The DFT code for the forces and phonopy 4.13 for the interpolation, with our own scripts for the force constants and sums", "known_error": "In our tests of r²SCAN on insulators without moments, the highest optical frequency at Γ, without any longitudinal shift, was typically 1.3% from the measured one (91 crystals) and the entropy at 298 K 1.2% (62), with nine in ten within about 6 and 4%, but one soft polar mode was 30% too low."}, "notes": ["The force constants are from frozen waves at 8 distinct wavevectors, on a superlattice that is at least 11 Å across.", "The LO–TO splitting is from Born charges and ε∞ found by perturbation theory with r²SCAN.", "The sums over the modes are given whether or not the crystal survives to each temperature, and leave out anharmonicity and thermal expansion.", "An instability between the calculated wavevectors could be missed, as could a weak one to a uniform strain.", "The Debye temperature is that of a Debye spectrum with the same mean frequency, and can lie far from the usual one, which rests on the sound waves.", "The dispersion's lines are in the reciprocal axes of the conventional cell, and run from Γ up to the wave that doubles the primitive cell. A point with * is interpolated, which is least sure for the lowest branches, and can make a real mode imaginary. At ζ = 0 the longitudinal modes have their shift for that direction."], "caution": "Some of these results are doubtful; see the notes after them.", "values": {"has_imaginary_modes": false, "highest_frequency_cm-1": 445, "optical_frequencies_at_gamma_cm-1": [27, 27, 48, 207, 207, 209, 209, 293, 297, 352, 352, 352, 352, 440, 445], "frequencies_at_zone_boundary_cm-1": {"A": [18, 18, 20, 20, 33, 34, 208, 208, 208, 208, 295, 295, 352, 352, 352, 352, 441, 445], "M": [126, 129, 148, 156, 185, 190, 233, 235, 246, 247, 282, 283, 338, 340, 352, 356, 381, 382], "L": [126, 128, 151, 153, 185, 189, 234, 235, 246, 247, 282, 283, 338, 340, 352, 356, 381, 382]}, "dispersion_cm-1": {"(ζ, 0, 0)": {"ζ = 0": [0, 0, 0, 27, 27, 48, 207, 208, 209, 209, 293, 297, 352, 352, 352, 354, 440, 445], "ζ = 1/8*": [34, 51, 55, 62, 83, 86, 211, 213, 221, 223, 287, 290, 351, 351, 355, 356, 429, 433], "ζ = 1/4*": [83, 85, 97, 101, 147, 149, 221, 223, 241, 244, 279, 279, 347, 348, 358, 359, 404, 407], "ζ = 3/8*": [119, 122, 126, 133, 179, 184, 230, 232, 246, 249, 280, 281, 341, 342, 355, 358, 385, 387], "ζ = 1/2": [126, 129, 148, 156, 185, 190, 233, 235, 246, 247, 282, 283, 338, 340, 352, 356, 381, 382]}, "(ζ, ζ, 0)": {"ζ = 0": [0, 0, 0, 27, 27, 48, 207, 208, 209, 209, 293, 297, 352, 352, 352, 354, 440, 445], "ζ = 1/6": [94, 98, 116, 120, 154, 157, 228, 230, 243, 247, 276, 276, 347, 348, 357, 359, 394, 398], "ζ = 1/4*": [136, 141, 157, 158, 166, 170, 238, 241, 258, 260, 269, 269, 348, 350, 354, 355, 368, 370], "ζ = 1/3": [152, 152, 158, 158, 182, 184, 237, 237, 258, 258, 276, 278, 348, 348, 354, 356, 358, 358], "ζ = 1/2": [126, 129, 148, 156, 185, 190, 233, 235, 246, 247, 282, 283, 338, 340, 352, 356, 381, 382]}, "(0, 0, ζ)": {"ζ = 0": [0, 0, 0, 27, 27, 48, 207, 207, 209, 209, 293, 297, 352, 352, 352, 352, 441, 445], "ζ = 1/8*": [5, 5, 9, 27, 27, 47, 207, 207, 209, 209, 293, 297, 352, 352, 352, 352, 441, 445], "ζ = 1/4*": [10, 10, 18, 25, 25, 44, 207, 207, 209, 209, 294, 296, 352, 352, 352, 352, 441, 445], "ζ = 3/8*": [15, 15, 22, 22, 26, 40, 207, 207, 209, 209, 294, 296, 352, 352, 352, 352, 441, 445], "ζ = 1/2": [18, 18, 20, 20, 33, 34, 208, 208, 208, 208, 295, 295, 352, 352, 352, 352, 441, 445]}}, "density_of_states": {"bin_width_cm-1": 25, "percent_of_modes": [0, 1, 2, 3, 5, 9, 7, 5, 4, 15, 6, 8, 0, 10, 15, 5, 2, 1]}, "mean_frequency_cm-1": 249, "mean_frequency_by_element_cm-1": {"Mo": 239, "Se": 193, "S": 313}, "debye_temperature_of_the_mean_frequency_K": 477, "widest_gap_cm-1": 41, "branch_groups": [{"branches": 6, "range_cm-1": [0, 190], "kinetic_energy_percent": {"Se": 51, "Mo": 39}}, {"branches": 4, "range_cm-1": [207, 262], "kinetic_energy_percent": {"Se": 47, "Mo": 28, "S": 25}}, {"branches": 2, "range_cm-1": [269, 297], "kinetic_energy_percent": {"Se": 44, "Mo": 34, "S": 22}}, {"branches": 6, "range_cm-1": [338, 445], "kinetic_energy_percent": {"S": 66, "Mo": 31}}], "zero_point_energy_meV_per_atom": 46.2, "vibrational_free_energy_meV_per_atom": {"50 K": 46, "100 K": 44, "200 K": 32, "298 K": 11, "600 K": -94, "1000 K": -292}, "vibrational_entropy_J_per_K_mol_atoms": {"50 K": 1.6, "100 K": 6.2, "200 K": 16.5, "298 K": 24.7, "600 K": 40.9, "1000 K": 53.4}, "isochoric_heat_capacity_J_per_K_mol_atoms": {"50 K": 3.5, "100 K": 10.5, "200 K": 18.9, "298 K": 21.9, "600 K": 24.1, "1000 K": 24.6}, "isochoric_specific_heat_at_298_K_J_per_g_K": 0.317, "mean_on_site_force_constant_N_per_m": {"Mo": 383, "Se": 197, "S": 199}, "rms_displacement_along_one_axis_at_298_K_Å": {"Mo": 0.066, "Se": 0.075, "S": 0.076}, "rms_displacement_along_one_axis_at_0_K_Å": {"Mo": 0.032, "Se": 0.037, "S": 0.045}, "rms_displacement_by_axis_at_298_K_Å": {"Mo": {"c": 0.077, "perpendicular to c": 0.06}, "Se": {"c": 0.081, "perpendicular to c": 0.071}, "S": {"c": 0.081, "perpendicular to c": 0.074}}}, "measured": ["Measured on MoSSe (Janus 2H-type monolayer, P3m1): highest zone-centre phonon 441 cm⁻¹ (monolayer, 298 K, Raman).", "Measured on MoSSe (Janus 2H-type monolayer, P3m1): highest zone-centre phonon 444 cm⁻¹ (monolayer, 10 K, Raman).", "Measured on MoSSe (P3m1): highest zone-centre phonon 442 cm⁻¹ (film, 1 layer, 10 K, Raman)."], "structure": {"cell": {"a": 3.238, "c": 12.775}, "sites": [["Mo", "2d", "1/3", "2/3", 0.2401], ["Se", "2d", "1/3", "2/3", 0.6276], ["S", "2d", "1/3", "2/3", 0.8791]], "relaxed_in": "r²SCAN+rVV10", "starting_structure": "a calculated one from the Open Quantum Materials Database"}, "ground_state": {"method": "r²SCAN+rVV10", "program": "dft", "energy_above_hull_meV_per_atom": 10, "magnetic_order": "none"}, "notes_on_the_results": {"notes": ["The optical frequencies at Γ are without the shift of the longitudinal modes, which takes none above the highest.", "The zone's boundary is listed only where a wave doubles the cell. The softest mode there has 46% of its kinetic energy on Mo, 39% on Se and 15% on S, and moves the atoms mostly perpendicular to c.", "The displacements are rough, since they rest on long waves that slide layers, chains or molecules past one another.", "The remaining notes are on the crystal's structure and ground state.", "At its size, the gap in r²SCAN+rVV10 is typically 20 to 40% too narrow, by our tests, and can be under half the real one."]}, "run_times": {"this_property": ["r²SCAN+rVV10 single point, 38 runs: from 13 s (6 atoms, 648 k-points) to 3.9 min (36 atoms, 108 k-points) on 16 vCPUs, summing to 36 min.", "r²SCAN DFPT permittivity and Born charges with their ground state (6 atoms, 225 k-points, further k-points of its own for the field's response): 11 s on 16 vCPUs (AMD EPYC).", "phonopy, phonon spectrum and thermal properties from given force constants (6 atoms): 3 s on 4 vCPUs (AMD EPYC).", "phonopy, phonon density of states from given force constants (6 atoms): 2 s on 4 vCPUs (AMD EPYC).", "phonopy, phonon dispersion from given force constants (6 atoms): 2 s on 4 vCPUs (AMD EPYC).", "Together these used 9.8 vCPU-hours."]}}